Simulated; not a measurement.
{"formula": "Mg2B25", "space_group": "P-4n2", "property": "surface energy and work function", "of": {"face": "(1 0 0)", "terminations": ["Mg2B, with 2 B at 0.72 Å beneath it as cut", "2 B, with 2 B at 0.15 Å and B at 0.38 Å beneath it as cut"]}, "method": {"name": "r²SCAN on a slab", "program": "dft", "known_error": "In our r²SCAN tests on four faces of Fe and Ni, work functions were 0.25 to 1.0 eV too low, and Fe's mean surface energy matched measurement; other magnets' are untested."}, "notes": ["The slab was started in the crystal's magnetic order, and no other was tried at the face.", "The surface stress is rough: in our test on one face of a metal, it went from 0.8 to 1.9 N/m with the mesh and the thickness.", "The cut breaks 21.8 Mg–B (2.13 to 2.53 Å) and 13.1 B–B (1.75 to 1.89 Å) bonds per nm², for the two new faces together.", "The slab's two sides differ, so its energy and stress are their means, and any pair of numbers is in the order of the terminations.", "The slab is bare and stoichiometric. A learned potential (PET-OMat) chose its cut and starting positions, from which r²SCAN relaxed it, with its middle held. A reconstruction may have been missed, and no other thickness was tried.", "The remaining notes are on the crystal's structure and ground state.", "r²SCAN can give a metal moments that are too large, or that the real one lacks, and can choose the wrong order."], "caution": "The crystal's structure or ground state is in some doubt; see the notes after the results.", "structure": {"cell": {"a": 9.063, "c": 5.051}, "sites": [["Mg", "2a", 0, 0, 0], ["Mg", "2c", 0, 0.5, 0.25], ["B", "2b", 0, 0, 0.5], ["B", "8i", 0.0773, 0.2407, 0.9149], ["B", "8i", 0.0807, 0.3264, 0.5983], ["B", "8i", 0.0921, 0.7694, 0.0878], ["B", "8i", 0.0997, 0.6921, 0.4154], ["B", "8i", 0.1211, 0.1343, 0.619], ["B", "8i", 0.2371, 0.2527, 0.4156]], "relaxed_in": "r²SCAN", "starting_structure": "a guess, made by putting other elements into another crystal's structure, and relaxing or resizing it with learned potentials", "slab": {"atoms": 108, "thickness_A": 18.1, "surface_cell": {"a": 5.05, "b": 9.06, "gamma": 90.0}}}, "values": {"mean_surface_energy_J_per_m2": 2.7, "work_function_eV": [3.48, 4.9], "mean_tensile_surface_stress_averaged_over_directions_N_per_m": 1.1, "outer_atoms_move_out_from_slab_middle_A": [{"Mg": {"least": 0.07, "greatest": 0.2}, "B": -0.34}, {"B": {"least": -0.27, "greatest": -0.16}}]}, "ground_state": {"method": "r²SCAN", "program": "dft", "energy_above_hull_meV_per_atom": 0, "magnetic_order": "ferromagnetic", "kind_of_order_is_decided_in_this_method": false}, "notes_on_the_results": {"notes": ["The slab has a gap of 0.11 eV, at whose middle the Fermi level is taken.", "Another cut of this face gives 2.69 J/m², as the mean of its two sides.", "The remaining notes are on the crystal's structure and ground state.", "The magnetic order is undecided, since a rougher run with opposed spins, which are slight within the atomic spheres, ended near or below parallel spins and wasn't followed up."]}, "run_times": {"this_property": ["The learned potential PET-OMat, first guess at the structure, which DFT may not use (54 atoms): 22 s on 4 vCPUs (AMD EPYC).", "The learned potential PET-OMat, screening and relaxations of candidate slabs, 6 runs: from 7 s (at most 96 atoms) to 7.3 min (at most 200 atoms, 6 faces) on 16 vCPUs, summing to 14 min.", "r²SCAN relaxation in a fixed cell, 6 runs (spin-polarised, cell with vacuum): from 4.3 min (162 atoms, 16 k-points, 7 steps) to 13 min (108 atoms, 24 k-points, 14 steps) on 16 vCPUs (AMD EPYC), summing to 52 min.", "r²SCAN single point, 8 runs (spin-polarised): from 1.7 min (54 atoms, 468 k-points) to 7.6 min (108 atoms, 66 k-points, cell with vacuum) on 16 vCPUs (AMD EPYC), summing to 40 min.", "r²SCAN single point with band energies (108 atoms, 66 k-points, bands at 22 k-points, spin-polarised, cell with vacuum): 8.7 min on 16 vCPUs (AMD EPYC).", "Together these used 31 vCPU-hours.", "These runs were for 5 cuts of its faces together."]}}